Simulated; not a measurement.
{"series": "BiTeCl (Te–Bi–Cl from the bottom) on one layer, antiparallel, on a common lattice", "what_changes": "the lower layer", "about": "These values are gathered from the members' own records, and the series may have further members that aren't given here. A pair of members is compared in the methods that have both. The methods disagree on it if two put it in opposite orders, each by more than any stated margin, and it's otherwise too close to tell if one is within that margin. Signs are counted likewise. A percentage is null where the mean size is within the margin. Agreement between methods doesn't show that they're right.", "quantities": [{"quantity": "the size of the change in the potential's step between the two hollow stackings, in mV", "methods_and_checks": ["Plane-wave PAW DFT in VASP, for free-standing layers with static nuclei, each in its method's own structure. Any values in HSE06 or the RPA are instead single points on the r²SCAN+rVV10 structures. Each layer's type of structure is assumed, and it may never have been made in that form. r²SCAN+rVV10's steps are 10% off measured ones in bilayers and 20% in thicker stacks, for BN and dichalcogenides. It puts MoS₂'s above those of WS₂, MoSe₂ and WSe₂, where the one study of all four puts it lowest. Barriers, binding energies and gaps weren't checked against measurements, and the one wall's width that was is 51% too large. "], "members": [{"member": "BiTeCl (Cl–Bi–Te from the bottom)", "r²SCAN+rVV10": 62.4, "LDA": 109.3, "HSE06-D3(BJ)": 62.7}, {"member": "BiTeCl (Te–Bi–Cl from the bottom)", "r²SCAN+rVV10": 53.2, "LDA": 55.0, "HSE06-D3(BJ)": 56.8}], "agreement": {"margin": 1.0, "all methods": {"on_each_member's_sign": {"agree": 2, "disagree": 0}, "on_each_pair's_order": {"agree": 1, "disagree": 0}}, "LDA against r²SCAN+rVV10": {"on_each_member's_sign": {"agree": 2, "disagree": 0}, "on_each_pair's_order": {"agree": 1, "disagree": 0}, "mean_difference": 24.3, "mean_absolute_difference_as_percent_of_the_mean_size": 42.1, "mean_absolute_difference_in_changes_between_members_as_percent_of_their_mean_size": 490.2}, "HSE06-D3(BJ) against r²SCAN+rVV10": {"on_each_member's_sign": {"agree": 2, "disagree": 0}, "on_each_pair's_order": {"agree": 1, "disagree": 0}, "mean_difference": 1.95, "mean_absolute_difference_as_percent_of_the_mean_size": 3.4, "mean_absolute_difference_in_changes_between_members_as_percent_of_their_mean_size": 35.9}}}, {"quantity": "the barrier to sliding out of the lower hollow, in meV per cell"}, {"quantity": "the binding energy, in meV/Å²"}, {"quantity": "the spacing in the lower hollow, in Å", "methods_and_checks": ["Plane-wave PAW DFT in VASP, for free-standing layers with static nuclei, each in its method's own structure. Any values in HSE06 or the RPA are instead single points on the r²SCAN+rVV10 structures. Each layer's type of structure is assumed, and it may never have been made in that form. r²SCAN+rVV10's steps are 10% off measured ones in bilayers and 20% in thicker stacks, for BN and dichalcogenides. It puts MoS₂'s above those of WS₂, MoSe₂ and WSe₂, where the one study of all four puts it lowest. Barriers, binding energies and gaps weren't checked against measurements, and the one wall's width that was is 51% too large. "], "members": [{"member": "BiTeCl (Cl–Bi–Te from the bottom)", "r²SCAN+rVV10": 3.319, "LDA": 2.985}, {"member": "BiTeCl (Te–Bi–Cl from the bottom)", "r²SCAN+rVV10": 3.024, "LDA": 2.778}], "agreement": {"margin": 0.005, "all methods": {"on_each_member's_sign": {"agree": 2, "disagree": 0}, "on_each_pair's_order": {"agree": 1, "disagree": 0}}, "LDA against r²SCAN+rVV10": {"on_each_member's_sign": {"agree": 2, "disagree": 0}, "on_each_pair's_order": {"agree": 1, "disagree": 0}, "mean_difference": -0.29, "mean_absolute_difference_as_percent_of_the_mean_size": 9.1, "mean_absolute_difference_in_changes_between_members_as_percent_of_their_mean_size": 29.8}}}, {"quantity": "the gap in the hollow that is lower in r²SCAN+rVV10, in eV", "methods_and_checks": ["Plane-wave PAW DFT in VASP, for free-standing layers with static nuclei, each in its method's own structure. Any values in HSE06 or the RPA are instead single points on the r²SCAN+rVV10 structures. Each layer's type of structure is assumed, and it may never have been made in that form. r²SCAN+rVV10's steps are 10% off measured ones in bilayers and 20% in thicker stacks, for BN and dichalcogenides. It puts MoS₂'s above those of WS₂, MoSe₂ and WSe₂, where the one study of all four puts it lowest. Barriers, binding energies and gaps weren't checked against measurements, and the one wall's width that was is 51% too large. "], "members": [{"member": "BiTeCl (Cl–Bi–Te from the bottom)", "r²SCAN+rVV10": 1.606, "LDA": 1.177, "HSE06": 1.881}, {"member": "BiTeCl (Te–Bi–Cl from the bottom)", "r²SCAN+rVV10": 1.269, "LDA": 1.101, "HSE06": 1.515}], "agreement": {"margin": 0.02, "all methods": {"on_each_member's_sign": {"agree": 2, "disagree": 0}, "on_each_pair's_order": {"agree": 1, "disagree": 0}}, "LDA against r²SCAN+rVV10": {"on_each_member's_sign": {"agree": 2, "disagree": 0}, "on_each_pair's_order": {"agree": 1, "disagree": 0}, "mean_difference": -0.298, "mean_absolute_difference_as_percent_of_the_mean_size": 20.8, "mean_absolute_difference_in_changes_between_members_as_percent_of_their_mean_size": 77.4}, "HSE06 against r²SCAN+rVV10": {"on_each_member's_sign": {"agree": 2, "disagree": 0}, "on_each_pair's_order": {"agree": 1, "disagree": 0}, "mean_difference": 0.26, "mean_absolute_difference_as_percent_of_the_mean_size": 18.1, "mean_absolute_difference_in_changes_between_members_as_percent_of_their_mean_size": 8.6}}}]}